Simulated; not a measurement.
{"formula": "KTlBe2F8", "space_group": "C2/m", "property": "refractive index and optical absorption", "method": {"name": "r²SCAN by independent particles, moved to HSE06's gap, without excitons, local fields, phonons or spin–orbit coupling", "program": "dft", "known_error": "In our tests on 54 crystals with direct gaps over 1.2 eV, it missed the refractive index measured below the gap by 3% on average, while Abbe numbers were about a quarter too high, and absorption near the edge was often only half the measured."}, "notes": ["If p, d or f levels of Tl form a band edge, spin–orbit coupling mixes them, which can brighten a weak or forbidden transition, though not one that parity forbids, and can shrink the spread between polarisations.", "The onsets rest on HSE06's gap, which is too narrow in such halides, and leave out excitons, which lower a real edge and so take back part of that error. In our tests on five, that gap lay from 1.5 eV under the measured edge of absorption to 0.3 above it.", "The remaining notes are on the crystal's structure and ground state.", "The gap of a halide in r²SCAN is typically 25 to 35% too narrow, by our tests."], "structure": {"cell": {"a": 8.055, "b": 5.414, "c": 8.068, "beta": 94.12}, "sites": [["K", "2a", 0, 0, 0], ["Tl", "2c", 0, 0, 0.5], ["Be", "4i", 0.3815, 0, 0.7195], ["F", "4i", 0.267, 0, 0.5512], ["F", "4i", 0.3004, 0, 0.8773], ["F", "8j", 0.006, 0.2632, 0.2967]], "relaxed_in": "r²SCAN", "starting_structure": "a calculated one from the Alexandria database"}, "values": {"refractive_index_at_long_wavelengths": 1.42, "electronic_permittivity": 2.03, "refractive_index_at_589_nm": 1.43, "refractive_index_at_589_nm_by_polarisation": {"along b": 1.42, "along a": 1.43, "perpendicular to the ab plane": 1.45}, "birefringence_at_long_wavelengths": 0.022, "birefringence_at_589_nm": 0.024, "abbe_number": 57, "onset_of_direct_absorption_at_1_per_μm_eV": 5.32, "onset_above_band_gap_eV": 0.18, "onset_of_direct_absorption_at_10_per_μm_eV": 5.94, "direct_absorption_at_589_nm_per_μm": 0, "efficiency_of_an_ideal_solar_cell_0.5_μm_thick_by_direct_absorption_percent": 0.0}, "ground_state": {"method": "r²SCAN", "program": "dft", "energy_above_hull_meV_per_atom": 47, "magnetic_order": "none"}, "notes_on_the_results": {"notes": ["Every transition is moved up by 1.46 eV, which makes the least direct gap 5.21 eV, as in HSE06. The band gap in HSE06 is 5.14 eV, and without phonons nothing is absorbed between the two.", "The transition across r²SCAN's least direct gap, at Γ, is weak: its Kane energy 2|p|²/m is 0.13 eV, as a mean over polarisations. The first transition at that point whose mean Kane energy is 1 eV or more lies 1.67 eV higher.", "Some polarisation reaches 1 per μm at 5.21 eV, and at 5.47 eV all of them do, a spread of 0.26 eV. The first polarisation lies along b and the last at 23° from c, 90° apart. In between, the strongest absorption falls back to 1.8 per μm, at 5.34 eV.", "Up to 12 eV, the mean ε₂, smoothed by 0.1 eV, has peaks of 0.58 at 6.0 eV, 1.2 at 7.1 eV and 1.0 at 9.7 eV."]}, "run_times": {"this_property": ["HSE06 single point with band energies (12 atoms, 30 k-points, bands at 5 k-points): 11 s on 16 vCPUs (Intel Xeon).", "r²SCAN single point with independent-particle optics (12 atoms, 100 k-points, 50-point k-mesh for the optics, 79 bands, k·p interpolation between the k-points): 34 s on 4 vCPUs (Intel Xeon).", "r²SCAN single point with independent-particle optics (12 atoms, 100 k-points, 1 k-point for the optics, 22 empty bands): 16 s on 4 vCPUs (Intel Xeon).", "Together these used 6.3 vCPU-minutes."]}}